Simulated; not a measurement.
{"formula": "CaNiRh2B", "space_group": "P4/mmm", "property": "Bader charges", "method": {"name": "r²SCAN, with Bader's analysis of the density", "program": "our DFT code", "known_error": "In our tests on over 100 crystals, our DFT code's and VASP's mean charges of an element differed by 0.01 e in the median, and by about 0.3 e at most, in perchlorates, where our DFT code's match a calculation with all the electrons."}, "notes": ["A Bader charge is not an oxidation state: in a salt it's usually smaller, and in an alloy it also counts how the atoms share the space.", "Our own script averages the atoms' charges, and gives any maximum of the density on a bond between two like atoms of a non-metal or metalloid to those atoms.", "Electrons between the atoms, as in an electride, count as an atom's unless the density has a maximum there.", "The remaining notes are on the crystal's structure and ground state.", "r²SCAN can give a metal moments that are too large, or that the real one lacks, and can choose the wrong order."], "values": {"mean_charges_e": {"Ca": 1.32, "Ni": -0.06, "Rh": -0.52, "B": -0.23}, "mean_basin_volumes_Å3": {"Ca": 11.4, "Ni": 13.5, "Rh": 18.5, "B": 7.3}}, "structure": {"cell": {"a": 4.17, "c": 3.977}, "sites": [["Ca", "1a", 0, 0, 0], ["Ni", "1c", 0.5, 0.5, 0], ["Rh", "2e", 0, 0.5, 0.5], ["B", "1d", 0.5, 0.5, 0.5]], "relaxed_in": "r²SCAN", "starting_structure": "a calculated one from the Alexandria database"}, "ground_state": {"method": "r²SCAN", "program": "our DFT code", "energy_above_hull_meV_per_atom": 89, "magnetic_order": "ferromagnetic"}, "run_times": {"this_property": ["Our DFT code, r²SCAN single point with Bader charges (5 atoms, 1,458 k-points, spin-polarised): 52 s on 4 vCPUs (Intel Xeon)."]}}